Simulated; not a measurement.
{"formula": "InS", "space_group": "I4/mmm", "property": "a calculation that gave no result", "of": {"calculation": "band gap's change with temperature"}, "method": {"name": "the non-adiabatic theory of Allen, Heine and Cardona, with r²SCAN's electrons and harmonic phonons from displaced atoms in a supercell", "program": "VASP 6.6.1, and our DFT code for the ground state and the response to a field"}, "caution": "Some of these results are doubtful; see the notes after them.", "structure": {"cell": {"a": 3.981, "c": 11.272}, "sites": [["In", "4e", 0, 0, 0.124], ["S", "4e", 0, 0, 0.3481]], "relaxed_in": "r²SCAN", "starting_structure": "a calculated one from the Materials Cloud three-dimensional crystals database, as copied in the data set Massive Atomic Diversity"}, "ground_state": {"method": "r²SCAN", "program": "our DFT code", "energy_above_hull_meV_per_atom": 44, "magnetic_order": "none"}, "notes_on_the_results": {"notes": ["In r²SCAN it has an imaginary phonon, of 6i meV, away from Γ, so there are no harmonic vibrations to average over. So soft a mode depends on the functional and the meshes, and needn't mean that the crystal distorts. That phonon's wave vector is (0, 0, 1), in the reciprocal axes of the cell that is given.", "The gap is narrower than any on which the supercell's one wave vector has been tested, so that may screen the vibrations wrongly.", "The remaining notes are on the crystal's structure and ground state.", "The crystal lies 44 meV per atom above another structure of this formula, one built by analogy with a form of InSe, in space group P6_3/mmc.", "Another structure of this formula, a measured one (COD 1540925) in space group Pnnm, lies 39 meV per atom below the crystal.", "In r²SCAN, a gap as narrow as this crystal's is often half the real one, or less."]}, "run_times": {"this_calculation": ["Our DFT code, r²SCAN single point (4 atoms, 243 k-points): 5 s on 4 vCPUs (AMD EPYC).", "Our DFT code, r²SCAN DFPT permittivity and Born charges with their ground state (4 atoms, 243 k-points, 1,125-point k-mesh for the density and further k-points of its own for the field's response): 40 s on 4 vCPUs (AMD EPYC 7R32).", "The learned potential PET-OMAD, relaxation, and quasi-harmonic phonons in supercells (4-atom unit cell): 73 s on 4 vCPUs (AMD EPYC).", "The learned potential PET-MAD, relaxation, and quasi-harmonic phonons in supercells (4-atom unit cell): 1.8 min on 4 vCPUs (AMD EPYC)."]}}